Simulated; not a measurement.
{"material": "amorphous SiO₂/largely crystalline HfO₂ with an oxide layer of 75% Y and 25% W", "family": "dipole layers between amorphous silica and largely crystalline hafnia", "design": {"dopant": "Y", "codopant": "W", "share": 25}, "added_cations_1e14_per_cm2": {"W": 1.81, "Y": 5.44}, "method": "Learned potentials made this structure. NEP89 quenched the two films, and PET-MAD relaxed them, and then, with every mass set to 25 u, melted the middle of the stack at 5000 K, held it at 3200 K for 4.5 ps, cooled it to 1400 K in 9 ps and then to 100 K, and relaxed it. r²SCAN at 500 eV (PAW, Γ point, dipole correction) then relaxed it for up to 12 steps, towards 0.12 eV/Å. Atoms tagged 0 stayed where the potentials put them, and those tagged 2 moved as one body. The undoped stacks' and crystalline oxides' values were calculated beforehand in the DFT code, with the same PAW files. A threshold shift is the vacuum step of a blank, which is the same stack with a layer of HfO₂, less this stack's.", "check_against_measurements": "This method missed its check: for six elements, differences between mean shifts were 0.32 V off, where 0.25 was allowed and predicting no change gives 0.44. That supports a large change's direction, and not its size. The other quantities are unchecked. No measured shift was compared for W. Measured with Y alone, in other stacks: −0.14 V for 0.1 nm of its oxide, and −0.22 V for 0.7 nm (Zheng et al., IEEE Transactions on Electron Devices, 2022).", "limits": "There is no silicon channel, gate metal or fixed charge, and the layer was put at the interface by hand. The potentials have no explicit long-range electrostatics. PET-MAD's energies favour large dipoles more than r²SCAN's do, so it probably exaggerates differences between layers. The slab's free faces can set its gap. The melt's height is fixed by an assumed volume for each oxide, which the added thickness mostly repeats.", "note": "This is one small glass. Its step scatters from glass to glass by 0.6 to 1.2 V, depending on the layer, so only the mean of many is a prediction. A state's shares are as the DFT code divides it among the atoms, and another division would give other shares.", "zero_of_the_shifts": "The blank only adds HfO₂ to HfO₂, which should shift nothing, yet its vacuum step lies 0.26 ± 0.05 V from that of the stack with no layer, for an unknown cause. So the zero of these shifts is unsure by about that much, and those from the blank were mostly more negative than the measured ones.", "threshold_shift_of_all_cells_V": {"mean": -0.401, "standard_error": 0.072, "cells": 128, "mean_from_the_stack_with_no_layer": -0.137}, "r2SCAN": {"vacuum_step_hafnia_less_silica_eV": -0.486, "slab_gap_eV": 3.386, "highest_filled_state_shares": {"Si": 0.01, "O": 0.95, "Hf": 0.02, "Y": 0.02, "W": 0.0}, "lowest_empty_state_shares": {"Si": 0.01, "O": 0.38, "Hf": 0.01, "Y": 0.05, "W": 0.55}, "threshold_shift_V": -1.346, "largest_force_left_eV_per_angstrom": 0.08, "dopants": {"W": {"effective_coordination_number": 4.71, "oxygen_bond_angstrom": 1.853, "share_of_its_oxygens_on_Si": 0.36, "share_of_its_oxygens_on_Hf": 0.27}, "Y": {"effective_coordination_number": 5.42, "oxygen_bond_angstrom": 2.279, "share_of_its_oxygens_on_Si": 0.59, "share_of_its_oxygens_on_Hf": 0.33}}, "Si_O_Si_bridges": 40, "oxygens_on_one_Si": 16, "O_O_bonds": 0}, "structure_from_the_learned_potentials": {"cell_angstrom": [10.5, 10.5, 30.0], "elements": "Si O O O O Si O Si O O O O O O O O Si O O O O Si Si O Si Si Si Si O O O O O O O O O Si O O O Si Si O O O Si O Si Si Si Si O O Si O O O O O O O Si Si O O Si Si O Si O O Hf O O O Hf O O Hf O Hf Hf Hf O O O Hf Hf Hf O O O O O O O O O O O Hf O Hf Hf O O O Hf Hf O Hf O Hf O O O O O Hf Hf O O O O O Hf O O O O Hf Hf O Hf O O O O O O O Hf Hf O O Y O O O O O O O Y O Y W Y Y Y O O O W O O", "tags": "11111001100110100000000001110111011111111100100110011011011010110000000121211111112121121212121212212222112111111121222221222111221221112222122211111111111111111111111", "positions_angstrom": [[2.581, 0.136, 11.361], [6.034, 3.855, 11.571], [7.279, 9.774, 12.925], [3.527, 4.302, 11.09], [4.06, 0.0, 10.623], [8.188, 0.898, 7.02], [1.486, 5.811, 5.371], [4.615, 1.984, 14.508], [0.787, 1.257, 13.985], [5.612, 6.841, 7.368], [10.018, 4.666, 8.63], [2.342, 6.305, 12.316], [8.301, 4.581, 13.774], [2.063, 1.444, 7.991], [8.683, 9.054, 10.688], [3.98, 1.221, 6.042], [5.26, 0.381, 6.613], [0.76, 6.857, 7.686], [5.217, 0.581, 8.214], [10.128, 4.132, 6.124], [8.543, 2.496, 7.347], [6.962, 6.324, 8.166], [1.515, 7.2, 6.28], [6.756, 0.891, 6.208], [4.861, 9.972, 9.322], [3.085, 5.858, 10.924], [9.446, 2.27, 10.814], [7.002, 7.377, 15.32], [9.312, 0.175, 6.046], [2.215, 1.647, 11.776], [8.342, 3.448, 10.421], [4.473, 5.211, 13.379], [3.102, 7.544, 6.494], [4.358, 6.839, 10.77], [4.343, 2.581, 13.019], [2.3, 9.577, 12.52], [6.25, 9.34, 9.983], [1.151, 2.311, 12.851], [1.552, 10.248, 10.123], [10.316, 1.667, 9.519], [6.585, 5.335, 9.402], [4.585, 3.984, 12.294], [1.259, 4.335, 6.085], [4.125, 8.691, 8.629], [1.766, 5.901, 9.869], [7.865, 5.227, 7.301], [2.407, 1.551, 6.361], [9.831, 6.57, 12.743], [8.416, 5.959, 13.028], [0.943, 5.465, 8.508], [9.067, 4.085, 7.379], [7.776, 9.16, 9.342], [6.088, 2.472, 14.98], [0.387, 9.993, 7.91], [8.669, 10.001, 12.122], [9.392, 5.768, 16.66], [1.448, 0.438, 5.665], [8.679, 1.022, 11.507], [3.401, 2.508, 15.482], [7.754, 7.709, 8.599], [10.468, 2.896, 11.884], [8.077, 10.421, 8.365], [7.18, 4.572, 10.718], [2.164, 3.559, 15.242], [0.643, 8.482, 5.728], [5.111, 9.277, 6.289], [0.287, 9.986, 6.287], [4.492, 8.036, 7.172], [2.027, 2.975, 5.627], [0.948, 0.635, 8.911], [1.867, 4.512, 7.588], [1.725, 3.603, 13.672], [8.465, 9.724, 23.09], [0.437, 0.254, 16.707], [4.584, 9.717, 24.577], [8.455, 8.408, 18.674], [9.994, 1.048, 20.438], [9.977, 9.512, 12.919], [4.766, 0.392, 14.532], [9.697, 8.108, 20.349], [0.446, 8.185, 16.396], [4.228, 8.049, 20.159], [0.63, 0.963, 24.187], [2.111, 2.976, 19.479], [7.35, 0.975, 22.807], [9.047, 6.21, 20.906], [1.747, 7.609, 14.238], [5.882, 0.97, 24.201], [7.253, 10.077, 19.014], [3.222, 6.208, 23.096], [3.32, 9.699, 21.039], [1.775, 9.71, 24.615], [6.213, 1.417, 19.674], [4.584, 6.212, 24.578], [3.67, 6.253, 20.927], [1.777, 6.208, 24.615], [0.992, 3.215, 16.314], [7.03, 6.224, 24.629], [1.779, 2.709, 24.614], [9.233, 3.632, 18.56], [4.634, 4.468, 22.613], [0.632, 7.961, 24.192], [4.63, 0.965, 22.615], [0.631, 4.46, 24.191], [1.798, 10.255, 18.203], [8.586, 9.825, 20.91], [4.587, 2.72, 24.57], [5.035, 7.198, 18.404], [7.348, 3.013, 19.071], [10.085, 2.009, 17.086], [2.844, 5.029, 15.492], [4.5, 0.756, 20.479], [0.732, 2.634, 20.971], [9.951, 4.381, 20.42], [9.877, 0.975, 22.603], [3.726, 4.177, 18.777], [9.882, 7.969, 22.608], [4.634, 7.96, 22.618], [9.834, 9.724, 24.561], [5.881, 4.47, 24.203], [8.468, 6.224, 23.096], [7.356, 7.088, 13.72], [7.352, 7.972, 22.81], [7.03, 2.721, 24.623], [7.027, 9.722, 24.62], [0.492, 9.738, 19.849], [4.626, 4.541, 20.523], [6.493, 4.44, 20.163], [2.104, 0.96, 22.799], [9.836, 6.218, 24.569], [8.669, 1.056, 18.764], [8.466, 2.725, 23.092], [3.22, 9.711, 23.098], [3.62, 2.732, 20.958], [4.494, 8.76, 16.952], [6.107, 10.087, 17.393], [9.879, 4.472, 22.607], [2.108, 7.959, 22.806], [7.352, 4.477, 22.812], [2.104, 4.46, 22.801], [8.635, 2.712, 20.937], [9.838, 2.72, 24.563], [5.883, 7.968, 24.205], [3.22, 2.712, 23.093], [4.341, 7.794, 13.45], [1.158, 4.683, 19.562], [5.919, 7.847, 11.997], [5.917, 8.563, 15.377], [3.197, 1.069, 18.971], [0.071, 7.127, 18.835], [2.903, 9.864, 16.451], [8.27, 8.113, 16.046], [6.389, 3.763, 17.528], [6.525, 5.968, 15.933], [1.333, 9.874, 14.795], [5.696, 9.466, 20.172], [6.816, 0.208, 15.125], [9.639, 7.393, 17.24], [0.773, 7.902, 12.093], [4.715, 5.32, 17.111], [7.615, 3.906, 15.666], [3.858, 7.126, 15.898], [8.475, 1.852, 15.992], [7.595, 5.93, 11.563], [3.244, 6.599, 14.166], [0.766, 1.598, 18.773], [3.094, 8.725, 18.664]]}, "structure_after_r2SCAN": {"cell_angstrom": [10.5, 10.5, 30.0], "elements": "Si O O O O Si O Si O O O O O O O O Si O O O O Si Si O Si Si Si Si O O O O O O O O O Si O O O Si Si O O O Si O Si Si Si Si O O Si O O O O O O O Si Si O O Si Si O Si O O Hf O O O Hf O O Hf O Hf Hf Hf O O O Hf Hf Hf O O O O O O O O O O O Hf O Hf Hf O O O Hf Hf O Hf O Hf O O O O O Hf Hf O O O O O Hf O O O O Hf Hf O Hf O O O O O O O Hf Hf O O Y O O O O O O O Y O Y W Y Y Y O O O W O O", "tags": "11111001100110100000000001110111011111111100100110011011011010110000000121211111112121121212121212212222112111111121222221222111221221112222122211111111111111111111111", "positions_angstrom": [[2.598, 0.18, 11.326], [6.071, 3.778, 11.494], [7.368, 9.769, 12.845], [3.579, 4.241, 10.956], [4.07, 0.05, 10.593], [8.188, 0.898, 7.02], [1.486, 5.811, 5.371], [4.713, 1.986, 14.379], [0.717, 1.292, 13.898], [5.612, 6.841, 7.368], [10.018, 4.666, 8.63], [2.413, 6.229, 12.207], [8.517, 4.599, 13.575], [2.063, 1.444, 7.991], [8.724, 9.055, 10.628], [3.98, 1.221, 6.042], [5.26, 0.381, 6.613], [0.76, 6.857, 7.686], [5.217, 0.581, 8.214], [10.128, 4.132, 6.124], [8.543, 2.496, 7.347], [6.962, 6.324, 8.166], [1.515, 7.2, 6.28], [6.756, 0.891, 6.208], [4.861, 9.972, 9.322], [3.158, 5.803, 10.819], [9.47, 2.281, 10.772], [7.123, 7.409, 15.102], [9.312, 0.175, 6.046], [2.176, 1.681, 11.696], [8.341, 3.399, 10.319], [4.524, 5.136, 13.268], [3.102, 7.544, 6.494], [4.416, 6.787, 10.646], [4.342, 2.49, 12.873], [2.362, 9.619, 12.481], [6.258, 9.343, 9.966], [1.133, 2.348, 12.788], [1.563, 10.23, 10.106], [10.329, 1.677, 9.48], [6.546, 5.286, 9.342], [4.608, 3.911, 12.182], [1.259, 4.335, 6.085], [4.125, 8.691, 8.629], [1.801, 5.908, 9.824], [7.865, 5.227, 7.301], [2.407, 1.551, 6.361], [9.941, 6.565, 12.357], [8.564, 5.964, 12.808], [0.943, 5.465, 8.508], [9.067, 4.085, 7.379], [7.78, 9.162, 9.326], [6.202, 2.523, 14.707], [0.387, 9.993, 7.91], [8.758, 9.977, 12.059], [9.415, 5.755, 16.431], [1.448, 0.438, 5.665], [8.774, 1.013, 11.49], [3.549, 2.578, 15.37], [7.754, 7.709, 8.599], [10.475, 2.971, 11.814], [8.077, 10.421, 8.365], [7.184, 4.518, 10.631], [2.274, 3.58, 15.154], [0.643, 8.482, 5.728], [5.111, 9.277, 6.289], [0.287, 9.986, 6.287], [4.492, 8.036, 7.172], [2.027, 2.975, 5.627], [0.948, 0.635, 8.911], [1.867, 4.512, 7.588], [1.778, 3.602, 13.601], [8.617, 9.758, 22.8], [0.448, 0.181, 16.544], [4.736, 9.751, 24.286], [8.582, 8.415, 18.422], [10.13, 1.074, 20.171], [10.075, 9.454, 12.818], [4.866, 0.401, 14.496], [9.832, 8.134, 20.077], [0.505, 8.11, 16.083], [4.389, 8.083, 19.88], [0.782, 0.996, 23.897], [2.231, 3.016, 19.147], [7.502, 1.009, 22.517], [9.177, 6.233, 20.628], [1.814, 7.59, 14.047], [6.034, 1.004, 23.91], [7.383, 10.092, 18.766], [3.374, 6.242, 22.806], [3.461, 9.739, 20.744], [1.927, 9.744, 24.324], [6.348, 1.433, 19.382], [4.736, 6.245, 24.288], [3.814, 6.288, 20.637], [1.929, 6.241, 24.325], [1.158, 3.2, 16.262], [7.182, 6.257, 24.338], [1.931, 2.742, 24.324], [9.354, 3.63, 18.291], [4.786, 4.501, 22.322], [0.784, 7.994, 23.901], [4.782, 0.999, 22.325], [0.783, 4.494, 23.9], [1.92, 10.272, 17.974], [8.72, 9.863, 20.63], [4.739, 2.753, 24.279], [5.196, 7.268, 18.126], [7.465, 3.039, 18.813], [10.159, 1.971, 16.873], [2.896, 5.074, 15.368], [4.627, 0.8, 20.194], [0.87, 2.681, 20.668], [10.094, 4.409, 20.135], [10.029, 1.008, 22.313], [3.86, 4.207, 18.494], [10.034, 8.003, 22.317], [4.786, 7.994, 22.328], [9.986, 9.758, 24.271], [6.033, 4.504, 23.912], [8.62, 6.257, 22.806], [7.555, 7.112, 13.523], [7.504, 8.006, 22.52], [7.182, 2.755, 24.332], [7.179, 9.755, 24.33], [0.631, 9.747, 19.614], [4.74, 4.564, 20.246], [6.604, 4.464, 19.894], [2.256, 0.994, 22.509], [9.988, 6.252, 24.279], [8.81, 1.065, 18.49], [8.618, 2.758, 22.802], [3.372, 9.745, 22.807], [3.735, 2.762, 20.659], [4.59, 8.832, 16.669], [6.249, 10.101, 17.141], [10.031, 4.506, 22.316], [2.26, 7.992, 22.516], [7.504, 4.511, 22.522], [2.256, 4.493, 22.511], [8.767, 2.732, 20.654], [9.99, 2.754, 24.273], [6.035, 8.001, 23.915], [3.372, 2.746, 22.802], [4.4, 7.746, 13.24], [1.293, 4.732, 19.272], [6.008, 7.794, 11.894], [6.014, 8.566, 15.107], [3.345, 1.102, 18.669], [0.2, 7.147, 18.565], [2.929, 9.862, 16.193], [8.35, 8.164, 15.855], [6.508, 3.788, 17.274], [6.637, 5.988, 15.669], [1.287, 9.838, 14.626], [5.844, 9.504, 19.931], [6.952, 0.244, 14.959], [9.722, 7.375, 16.998], [0.92, 7.907, 11.897], [4.855, 5.374, 16.888], [7.724, 3.922, 15.425], [3.952, 7.165, 15.696], [8.553, 1.852, 15.766], [7.622, 5.888, 11.426], [3.299, 6.578, 14.015], [0.894, 1.586, 18.525], [3.247, 8.768, 18.391]]}, "run_times": ["melt and quench of 2 cells with the learned potential PET-MAD, 64 runs (167 atoms): 2,083 to 6,681 s each on 4 vCPUs (AMD EPYC, Intel Xeon).", "r²SCAN relaxation, 128 runs (167 atoms): 107 to 625 s each on 16 vCPUs (AMD EPYC, Intel Xeon).", "HSE06 single point, 4 runs (167 atoms): 434 to 575 s each on 16 vCPUs (AMD EPYC)."]}